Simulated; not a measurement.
{"formula": "C12H24CdN10O10", "space_group": "P-1", "property": "refractive index and optical absorption", "method": {"name": "r²SCAN+rVV10 by independent particles, moved to HSE06's gap, without excitons, local fields, phonons or spin–orbit coupling", "program": "dft", "known_error": "In our tests on three crystals of molecules or rare-gas atoms the refractive index was 6 to 9% too high, partly because their relaxed cells are denser than the measured ones."}, "notes": ["Local fields, which are strong in a molecule or a molecular ion, would lower the index most along its bonds, and can halve the birefringence, though they hardly changed a carbonate's.", "The onsets rest on HSE06's gap, which is too narrow in such crystals, and leave out excitons, which lower a real edge and so take back much of that error, or reverse it. In our two tests, that gap lay 0.3 and 0.4 eV above the measured edge of absorption.", "Coordinates of k are in the reciprocal axes of the conventional cell.", "The remaining notes are on the crystal's structure and ground state.", "In a crystal of molecules, the gap in r²SCAN+rVV10 was typically 35 to 45% narrower than by G₀W₀ in our tests."], "caution": "Some of these results are doubtful; see the notes after them.", "structure": {"cell": {"a": 7.64, "b": 7.522, "c": 9.725, "alpha": 77.33, "beta": 82.2, "gamma": 66.24}, "sites": [["Cd", "1a", 0, 0, 0], ["C", "2i", 0.1181, 0.5218, 0.7581], ["C", "2i", 0.2135, 0.524, 0.5084], ["C", "2i", 0.2864, 0.0026, 0.3708], ["C", "2i", 0.354, 0.4282, 0.4081], ["C", "2i", 0.416, 0.2611, 0.6906], ["C", "2i", 0.4881, 0.7416, 0.5502], ["O", "2i", 0.068, 0.6749, 0.4825], ["O", "2i", 0.0788, 0.092, 0.7652], ["O", "2i", 0.2216, 0.6896, 0.0101], ["O", "2i", 0.2316, 0.0992, 0.0465], ["O", "2i", 0.446, 0.1905, 0.8165], ["N", "2i", 0.2559, 0.4306, 0.6483], ["N", "2i", 0.3681, 0.4713, 0.2652], ["N", "2i", 0.3815, 0.7999, 0.6648], ["N", "2i", 0.4571, 0.8266, 0.4118], ["N", "2i", 0.4742, 0.6662, 0.7755], ["H", "2i", 0.006, 0.1889, 0.6874], ["H", "2i", -0.0082, 0.4867, 0.7648], ["H", "2i", 0.0764, 0.6809, 0.7302], ["H", "2i", 0.185, -0.0108, 0.7209], ["H", "2i", 0.1851, 0.4685, 0.8584], ["H", "2i", 0.1852, 0.9641, 0.3269], ["H", "2i", 0.2195, 0.0657, 0.464], ["H", "2i", 0.2719, 0.6224, 0.1041], ["H", "2i", 0.2905, 0.1466, 0.9583], ["H", "2i", 0.3302, 0.6718, 0.9396], ["H", "2i", 0.3383, 0.9941, 0.0973], ["H", "2i", 0.3262, 0.1091, 0.2922]], "relaxed_in": "r²SCAN+rVV10", "starting_structure": "a measured one from the Crystallography Open Database"}, "values": {"refractive_index_at_long_wavelengths": 1.7, "electronic_permittivity": 2.88, "refractive_index_at_589_nm": 1.73, "refractive_index_at_589_nm_by_polarisation": {"at 30° from b": 1.49, "at 50° from c": 1.82, "at 44° from c": 1.86}, "birefringence_at_long_wavelengths": 0.332, "birefringence_at_589_nm": 0.373, "abbe_number": 28, "onset_of_direct_absorption_at_1_per_μm_eV": 4.52, "onset_above_band_gap_eV": 0.0, "onset_of_direct_absorption_at_10_per_μm_eV": 4.52, "direct_absorption_at_589_nm_per_μm": 0, "efficiency_of_an_ideal_solar_cell_0.5_μm_thick_by_direct_absorption_percent": 0.0}, "ground_state": {"method": "r²SCAN+rVV10", "program": "dft", "energy_above_hull_meV_per_atom": 164, "magnetic_order": "none"}, "notes_on_the_results": {"notes": ["Every transition is moved up by 0.86 eV, which makes the least direct gap 4.52 eV, as in HSE06. That is also its band gap.", "The transition across r²SCAN+rVV10's least direct gap, at the zone-boundary point k = (0, 0, 0.5), is allowed: its Kane energy 2|p|²/m is 1.02 eV, as a mean over polarisations.", "Some polarisation reaches 1 per μm at 4.52 eV, but from 5.25 to 5.42 eV none does, and only at 5.79 eV do they all. The first polarisation lies at 53° from a and the last at 21° from b, 43° apart. In between, the strongest absorption falls back to 0.00 per μm, at 5.28 eV.", "Up to 12 eV, the mean ε₂, smoothed by 0.1 eV, has 6 peaks, of which the lowest in energy and the most prominent are 2.0 at 4.7 eV, 4.4 at 6.1 eV, 1.8 at 7.1 eV and 1.9 at 7.8 eV.", "A weaker band lies below the main absorption, and the onset at 1 per μm may be either's.", "The remaining notes are on the crystal's structure and ground state.", "Its volume ends 5% smaller than in the measured structure from which it began. The calculation leaves out thermal and zero-point expansion."]}, "run_times": {"this_property": ["HSE06 single point with band energies (57 atoms, 12 k-points, bands at 6 k-points): 30 s on 16 vCPUs (AMD EPYC).", "r²SCAN+rVV10 single point with independent-particle optics (57 atoms, 48 k-points, 229 bands, k·p interpolation between the k-points): 70 s on 16 vCPUs (AMD EPYC).", "r²SCAN+rVV10 single point with independent-particle optics (57 atoms, 48 k-points, 1 k-point for the optics, 83 empty bands): 35 s on 16 vCPUs (AMD EPYC).", "Together these used 36 vCPU-minutes."]}}